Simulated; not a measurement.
{"material": "amorphous SiO₂/largely crystalline HfO₂ with an oxide layer of 75% Ti and 25% In", "family": "dipole layers between amorphous silica and largely crystalline hafnia", "design": {"dopant": "In", "codopant": "Ti", "share": 75}, "added_cations_1e14_per_cm2": {"In": 1.81, "Ti": 5.44}, "method": "Learned potentials made this structure. NEP89 quenched the two films, and PET-MAD relaxed them, and then, with every mass set to 25 u, melted the middle of the stack at 5000 K, held it at 3200 K for 4.5 ps, cooled it to 1400 K in 9 ps and then to 100 K, and relaxed it. r²SCAN at 500 eV (PAW, Γ point, dipole correction) then relaxed it for up to 12 steps, towards 0.12 eV/Å. Atoms tagged 0 stayed where the potentials put them, and those tagged 2 moved as one body. The undoped stacks' and crystalline oxides' values were calculated beforehand in the DFT code, with the same PAW files. A threshold shift is the vacuum step of a blank, which is the same stack with a layer of HfO₂, less this stack's.", "check_against_measurements": "This method missed its check: for six elements, differences between mean shifts were 0.32 V off, where 0.25 was allowed and predicting no change gives 0.44. That supports a large change's direction, and not its size. The other quantities are unchecked. No measured shift was compared for In. Measured with Ti alone, in other stacks: about +0.25 V for 1 nm of its oxide (Maeng et al., Applied Physics Letters 96, 082905, 2010).", "limits": "There is no silicon channel, gate metal or fixed charge, and the layer was put at the interface by hand. The potentials have no explicit long-range electrostatics. PET-MAD's energies favour large dipoles more than r²SCAN's do, so it probably exaggerates differences between layers. The slab's free faces can set its gap. The melt's height is fixed by an assumed volume for each oxide, which the added thickness mostly repeats.", "note": "This is one small glass. Its step scatters from glass to glass by 0.6 to 1.2 V, depending on the layer, so only the mean of many is a prediction. A state's shares are as the DFT code divides it among the atoms, and another division would give other shares.", "zero_of_the_shifts": "The blank only adds HfO₂ to HfO₂, which should shift nothing, yet its vacuum step lies 0.26 ± 0.05 V from that of the stack with no layer, for an unknown cause. So the zero of these shifts is unsure by about that much, and those from the blank were mostly more negative than the measured ones. This layer's mean shift is negative from the blank and positive from the stack with no layer, so the calculation doesn't show which way it moves a threshold.", "threshold_shift_of_all_cells_V": {"mean": -0.133, "standard_error": 0.06, "cells": 127, "mean_from_the_stack_with_no_layer": 0.128}, "r2SCAN": {"vacuum_step_hafnia_less_silica_eV": -1.314, "slab_gap_eV": 3.357, "highest_filled_state_shares": {"Si": 0.0, "O": 0.95, "Hf": 0.04, "Ti": 0.0, "In": 0.0}, "lowest_empty_state_shares": {"Si": 0.01, "O": 0.23, "Hf": 0.02, "Ti": 0.67, "In": 0.08}, "threshold_shift_V": -0.159, "largest_force_left_eV_per_angstrom": 0.059, "dopants": {"In": {"effective_coordination_number": 5.38, "oxygen_bond_angstrom": 2.149, "share_of_its_oxygens_on_Si": 0.18, "share_of_its_oxygens_on_Hf": 0.73}, "Ti": {"effective_coordination_number": 4.08, "oxygen_bond_angstrom": 1.844, "share_of_its_oxygens_on_Si": 0.43, "share_of_its_oxygens_on_Hf": 0.43}}, "Si_O_Si_bridges": 43, "oxygens_on_one_Si": 10, "O_O_bonds": 0}, "structure_from_the_learned_potentials": {"cell_angstrom": [10.5, 10.5, 29.0], "elements": "Si Si O O O O O Si O O Si O O O Si O O O Si O O Si Si O O O O Si O O O O Si O Si O Si O Si O O O O O Si O Si Si Si O O Si Si O O O O O O Si O O O O O Si O Si Si O Si O O O O Hf O Hf Hf Hf O O O O O O Hf Hf Hf O O O Hf Hf Hf O O O O O Hf O O O O Hf Hf O O Hf O Hf O O O Hf Hf O O O Hf Hf O O Hf O Hf Hf O Hf O Hf O O O O O O O O O O O O Ti O O Ti In O O Ti O O O Ti In O O O O Ti O Ti O O O", "tags": "00011101010000001100100100011011000111101101111110000000010110110001011022212212211211211212211211212222111122221212121212111122212211111111222211111111111111111111111", "positions_angstrom": [[7.484, 8.54, 6.178], [7.099, 0.85, 6.167], [1.597, 6.34, 5.836], [9.477, 9.232, 19.85], [5.831, 3.464, 11.977], [9.124, 8.173, 12.995], [4.735, 9.194, 8.845], [2.524, 8.272, 11.675], [6.748, 2.186, 5.3], [8.956, 0.469, 14.282], [2.865, 2.581, 6.303], [6.34, 3.605, 7.411], [8.898, 7.745, 6.225], [1.711, 3.65, 5.866], [1.023, 4.974, 6.477], [5.766, 0.5, 7.066], [3.729, 2.011, 12.927], [6.486, 9.49, 13.05], [5.43, 6.338, 5.942], [4.28, 2.982, 5.663], [7.462, 2.251, 10.191], [6.027, 9.98, 8.317], [9.657, 0.68, 7.997], [8.054, 3.474, 14.576], [5.428, 6.012, 7.557], [2.886, 7.628, 7.793], [1.308, 4.886, 8.079], [5.11, 2.812, 13.251], [1.369, 6.256, 10.314], [9.919, 5.189, 6.286], [6.547, 0.01, 9.728], [1.296, 7.245, 18.022], [6.574, 5.019, 8.194], [10.076, 2.051, 8.791], [5.82, 3.424, 5.87], [1.768, 2.725, 10.044], [7.929, 0.665, 10.19], [6.146, 1.576, 13.743], [2.605, 5.541, 11.115], [6.456, 7.503, 5.512], [4.705, 2.486, 9.854], [10.007, 4.523, 9.653], [7.07, 8.876, 7.726], [1.105, 7.988, 12.384], [6.107, 3.159, 10.41], [6.425, 4.617, 9.738], [0.402, 4.303, 12.732], [5.863, 10.459, 14.135], [10.434, 7.248, 13.221], [3.097, 2.569, 7.903], [2.08, 8.963, 5.707], [1.762, 10.338, 6.537], [2.645, 7.499, 6.188], [8.332, 1.097, 7.187], [2.472, 10.2, 7.981], [7.482, 9.965, 5.366], [10.321, 6.966, 8.236], [2.445, 8.775, 10.14], [4.007, 6.961, 5.499], [0.447, 5.741, 9.132], [3.128, 9.548, 12.466], [2.395, 1.121, 5.782], [9.073, 10.379, 9.268], [3.428, 4.65, 10.029], [0.201, 0.15, 6.866], [9.241, 6.435, 7.115], [7.943, 5.784, 7.806], [0.152, 3.04, 10.016], [3.154, 8.936, 8.715], [10.368, 3.133, 11.669], [3.236, 3.111, 9.435], [5.884, 4.93, 5.214], [5.634, 4.019, 21.769], [5.637, 7.519, 21.763], [8.162, 0.525, 21.964], [0.089, 7.462, 19.703], [8.159, 7.524, 21.961], [4.378, 0.519, 23.347], [5.234, 0.364, 19.738], [9.628, 4.021, 23.359], [2.908, 7.516, 21.954], [4.251, 2.238, 19.675], [1.529, 5.786, 20.097], [0.387, 0.532, 21.765], [4.912, 3.863, 14.451], [9.48, 2.387, 19.936], [4.379, 4.017, 23.352], [8.035, 2.456, 18.344], [2.67, 9.061, 18.31], [5.668, 2.271, 23.727], [9.356, 4.0, 17.975], [0.384, 4.019, 21.776], [9.628, 7.522, 23.348], [8.106, 5.803, 18.233], [0.158, 4.037, 19.654], [3.228, 2.265, 23.781], [1.488, 9.248, 19.944], [1.522, 2.233, 20.136], [0.42, 9.274, 23.71], [6.299, 0.01, 18.116], [1.796, 9.27, 22.242], [0.386, 7.518, 21.765], [2.912, 0.522, 21.956], [3.229, 9.267, 23.768], [9.398, 9.325, 16.446], [10.45, 0.609, 19.671], [5.461, 4.051, 19.646], [6.709, 10.424, 15.496], [8.478, 5.777, 23.78], [9.631, 0.523, 23.35], [5.639, 0.529, 21.767], [1.792, 2.269, 22.255], [9.46, 5.748, 19.817], [5.667, 9.27, 23.714], [6.774, 2.272, 20.003], [7.044, 5.772, 22.252], [2.666, 2.253, 18.385], [8.159, 4.022, 21.972], [6.823, 4.214, 18.188], [3.229, 5.772, 23.778], [5.402, 7.47, 19.623], [7.046, 9.274, 22.251], [4.192, 9.167, 19.915], [4.232, 5.732, 19.82], [8.009, 9.228, 18.378], [8.843, 0.591, 18.34], [4.377, 7.516, 23.342], [1.792, 5.766, 22.254], [8.481, 9.272, 23.779], [2.8, 5.729, 18.326], [0.418, 5.774, 23.726], [7.044, 2.273, 22.257], [1.512, 9.225, 16.576], [6.792, 7.476, 18.116], [6.764, 5.801, 20.129], [3.38, 2.289, 16.317], [3.895, 7.505, 18.042], [3.379, 6.856, 11.696], [6.79, 9.218, 20.143], [1.048, 0.969, 17.971], [8.48, 2.272, 23.786], [5.668, 5.77, 23.719], [0.42, 2.269, 23.729], [2.908, 4.018, 21.97], [3.949, 4.032, 16.035], [8.784, 5.651, 16.217], [8.472, 0.316, 11.644], [7.823, 1.785, 15.18], [5.097, 0.866, 16.603], [4.198, 4.107, 17.922], [10.14, 5.76, 12.629], [0.116, 7.967, 16.489], [2.854, 5.362, 16.198], [1.58, 3.99, 18.2], [6.737, 2.206, 16.647], [8.349, 9.777, 13.081], [0.178, 0.479, 16.025], [1.418, 0.689, 14.388], [9.338, 7.525, 18.023], [4.326, 10.413, 14.708], [0.244, 3.932, 14.31], [9.419, 4.082, 15.627], [0.288, 7.264, 14.812], [2.911, 0.482, 13.561], [1.968, 4.631, 12.304], [9.344, 2.162, 16.257], [3.667, 0.332, 18.056]]}, "structure_after_r2SCAN": {"cell_angstrom": [10.5, 10.5, 29.0], "elements": "Si Si O O O O O Si O O Si O O O Si O O O Si O O Si Si O O O O Si O O O O Si O Si O Si O Si O O O O O Si O Si Si Si O O Si Si O O O O O O Si O O O O O Si O Si Si O Si O O O O Hf O Hf Hf Hf O O O O O O Hf Hf Hf O O O Hf Hf Hf O O O O O Hf O O O O Hf Hf O O Hf O Hf O O O Hf Hf O O O Hf Hf O O Hf O Hf Hf O Hf O Hf O O O O O O O O O O O O Ti O O Ti In O O Ti O O O Ti In O O O O Ti O Ti O O O", "tags": "00011101010000001100100100011011000111101101111110000000010110110001011022212212211211211212211211212222111122221212121212111122212211111111222211111111111111111111111", "positions_angstrom": [[7.484, 8.54, 6.178], [7.099, 0.85, 6.167], [1.597, 6.34, 5.836], [9.845, 8.694, 19.884], [5.944, 3.28, 12.001], [9.248, 7.927, 12.972], [4.735, 9.194, 8.845], [2.609, 8.18, 11.657], [6.748, 2.186, 5.3], [9.148, 0.078, 14.259], [2.865, 2.581, 6.303], [6.34, 3.605, 7.411], [8.898, 7.745, 6.225], [1.711, 3.65, 5.866], [1.023, 4.974, 6.477], [5.766, 0.5, 7.066], [3.894, 1.823, 13.028], [6.606, 9.223, 12.899], [5.43, 6.338, 5.942], [4.28, 2.982, 5.663], [7.52, 2.194, 10.168], [6.027, 9.98, 8.317], [9.657, 0.68, 7.997], [8.282, 3.02, 14.598], [5.428, 6.012, 7.557], [2.886, 7.628, 7.793], [1.308, 4.886, 8.079], [5.328, 2.548, 13.29], [1.403, 6.214, 10.315], [9.919, 5.189, 6.286], [6.577, -0.03, 9.733], [1.698, 6.757, 18.088], [6.574, 5.019, 8.194], [10.076, 2.051, 8.791], [5.82, 3.424, 5.87], [1.806, 2.687, 10.029], [7.97, 0.604, 10.196], [6.333, 1.262, 13.698], [2.662, 5.48, 11.066], [6.456, 7.503, 5.512], [4.739, 2.441, 9.861], [10.041, 4.499, 9.685], [7.07, 8.876, 7.726], [1.241, 7.858, 12.453], [6.161, 3.092, 10.404], [6.446, 4.567, 9.738], [0.538, 4.135, 12.716], [6.0, 10.146, 14.033], [10.58, 7.052, 13.244], [3.097, 2.569, 7.903], [2.08, 8.963, 5.707], [1.762, 10.338, 6.537], [2.645, 7.499, 6.188], [8.332, 1.097, 7.187], [2.472, 10.2, 7.981], [7.482, 9.965, 5.366], [10.321, 6.966, 8.236], [2.45, 8.734, 10.142], [4.007, 6.961, 5.499], [0.451, 5.73, 9.14], [3.274, 9.431, 12.431], [2.395, 1.121, 5.782], [9.103, 10.34, 9.246], [3.474, 4.622, 9.953], [0.201, 0.15, 6.866], [9.241, 6.435, 7.115], [7.943, 5.784, 7.806], [0.191, 3.005, 10.008], [3.154, 8.936, 8.715], [10.429, 3.017, 11.656], [3.276, 3.072, 9.429], [5.884, 4.93, 5.214], [6.006, 3.474, 21.831], [6.008, 6.974, 21.824], [8.534, -0.02, 22.025], [0.465, 6.945, 19.758], [8.531, 6.978, 22.022], [4.75, -0.026, 23.408], [5.64, -0.167, 19.775], [9.999, 3.476, 23.42], [3.28, 6.971, 22.015], [4.618, 1.707, 19.718], [1.896, 5.266, 20.16], [0.759, -0.013, 21.826], [5.252, 3.532, 14.557], [9.83, 1.893, 19.994], [4.751, 3.472, 23.413], [8.424, 1.968, 18.38], [3.06, 8.511, 18.402], [6.04, 1.726, 23.788], [9.754, 3.52, 18.03], [0.755, 3.474, 21.837], [10.0, 6.977, 23.409], [8.46, 5.287, 18.32], [0.523, 3.53, 19.72], [3.6, 1.72, 23.842], [1.862, 8.719, 20.014], [1.881, 1.679, 20.205], [0.791, 8.729, 23.771], [6.604, -0.639, 18.092], [2.168, 8.725, 22.304], [0.757, 6.973, 21.826], [3.284, -0.023, 22.017], [3.601, 8.722, 23.829], [9.706, 8.893, 16.553], [10.783, 0.101, 19.754], [5.829, 3.507, 19.71], [6.905, 10.012, 15.359], [8.85, 5.232, 23.841], [10.003, -0.022, 23.411], [6.01, -0.016, 21.829], [2.164, 1.724, 22.316], [9.829, 5.243, 19.895], [6.039, 8.725, 23.775], [7.131, 1.697, 20.036], [7.416, 5.226, 22.313], [3.015, 1.723, 18.457], [8.531, 3.477, 22.034], [7.207, 3.678, 18.272], [3.601, 5.227, 23.839], [5.774, 6.939, 19.697], [7.418, 8.729, 22.312], [4.56, 8.648, 19.977], [4.607, 5.195, 19.92], [8.378, 8.697, 18.413], [9.163, 0.086, 18.436], [4.748, 6.971, 23.403], [2.163, 5.221, 22.316], [8.852, 8.728, 23.84], [3.174, 5.211, 18.419], [0.79, 5.229, 23.787], [7.416, 1.728, 22.318], [1.848, 8.774, 16.666], [7.171, 6.948, 18.203], [7.138, 5.267, 20.186], [3.699, 1.811, 16.391], [4.294, 6.964, 18.125], [3.469, 6.777, 11.631], [7.162, 8.714, 20.201], [1.342, 0.513, 18.039], [8.852, 1.727, 23.847], [6.039, 5.226, 23.78], [0.792, 1.724, 23.79], [3.28, 3.473, 22.031], [4.275, 3.56, 16.127], [8.956, 5.128, 16.263], [8.548, 0.217, 11.63], [8.051, 1.334, 15.202], [5.393, 0.328, 16.639], [4.591, 3.626, 17.989], [10.269, 5.576, 12.651], [0.469, 7.552, 16.558], [3.149, 4.863, 16.304], [1.97, 3.466, 18.301], [7.031, 1.664, 16.737], [8.466, 9.53, 12.981], [0.457, 0.046, 16.148], [1.592, 0.406, 14.49], [9.729, 6.985, 18.041], [4.497, 10.093, 14.678], [0.448, 3.674, 14.273], [9.652, 3.638, 15.622], [0.461, 6.974, 14.827], [3.073, 0.278, 13.618], [2.08, 4.516, 12.243], [9.586, 1.714, 16.289], [3.997, -0.192, 18.116]]}, "run_times": ["melt and quench of 2 cells with the learned potential PET-MAD, 64 runs (167 atoms): 2,274 to 6,223 s each on 4 vCPUs (AMD EPYC, Intel Xeon).", "r²SCAN relaxation, 128 runs (167 atoms): 106 to 886 s each on 16 vCPUs (AMD EPYC, Intel Xeon).", "HSE06 single point, 4 runs (167 atoms): 436 to 831 s each on 16 vCPUs (AMD EPYC, Intel Xeon)."]}